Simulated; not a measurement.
{"formula": "Ac2ZrN2S2", "space_group": "I4/mmm", "property": "refractive index and optical absorption", "method": {"name": "r²SCAN by independent particles, moved to HSE06's gap, without excitons, local fields, phonons or spin–orbit coupling", "program": "dft", "known_error": "In our tests on 54 crystals with direct gaps over 1.2 eV, it missed the refractive index measured below the gap by 3% on average, while Abbe numbers were about a quarter too high, and absorption near the edge was often only half the measured."}, "notes": ["The onsets share the error of HSE06's gap. In our tests on 150 semiconductors to which it gave 1 to 4 eV, HSE06 missed the measured gap by 0.3 eV on average, and was up to about 1 eV too narrow in ionic ones.", "The remaining notes are on the crystal's structure and ground state.", "The gap in r²SCAN is typically 20 to 30% too narrow, by our tests."], "caution": "Some of these results are doubtful; see the notes after them.", "structure": {"cell": {"a": 4.342, "c": 15.209}, "sites": [["Ac", "4e", 0, 0, 0.3798], ["Zr", "2a", 0, 0, 0], ["N", "4c", 0, 0.5, 0], ["S", "4e", 0, 0, 0.1748]], "relaxed_in": "r²SCAN", "starting_structure": "a calculated one from the Alexandria database"}, "values": {"refractive_index_at_long_wavelengths": 2.64, "electronic_permittivity": 6.95, "refractive_index_at_589_nm": 2.84, "refractive_index_at_589_nm_by_polarisation": {"across c": 2.87, "along c": 2.79}, "birefringence_at_long_wavelengths": 0.093, "birefringence_at_589_nm": 0.074, "abbe_number": null, "onset_of_direct_absorption_at_1_per_μm_eV": 1.91, "onset_above_band_gap_eV": 0.01, "onset_of_direct_absorption_at_10_per_μm_eV": 3.2, "direct_absorption_at_589_nm_per_μm": 4.4, "efficiency_of_an_ideal_solar_cell_0.5_μm_thick_by_direct_absorption_percent": 24.2}, "ground_state": {"method": "r²SCAN", "program": "dft", "energy_above_hull_meV_per_atom": 0, "magnetic_order": "none"}, "notes_on_the_results": {"notes": ["Every transition is moved up by 0.61 eV, which makes the least direct gap 1.90 eV, as in HSE06. That is also its band gap.", "The transition across r²SCAN's least direct gap, at Γ, is allowed: its Kane energy 2|p|²/m is 1.54 eV, as a mean over polarisations (2.3 across c and 0.00 along c). That is summed over the 2 transitions within about 0.03 eV of the lowest.", "Some polarisation reaches 1 per μm at 1.91 eV, and at 2.14 eV all of them do, a spread of 0.23 eV. By axis, it is first reached at 1.91 eV across c and 2.14 eV along c.", "Up to 9 eV, the mean ε₂, smoothed by 0.1 eV, has peaks of 1.1 at 2.1 eV, 9.8 at 6.8 eV and 9.7 at 7.7 eV.", "Light of 589 nm lies above the direct gap, so the index there is the real part of a complex one, which we haven't tested and which can change fast with the wavelength. The mean index doesn't rise from 656 nm to 486, where it is 2.93 and 2.86, so it has no Abbe number.", "Sunlight (AM1.5G) offers 16.9 mA/cm² above the band gap of 1.90 eV, of which a film 500 nm thick on a mirror, with no reflection at its front, absorbs 16.4. With only the radiative loss of a perfect absorber with that gap, a film's efficiency would be 24.2%.", "Spin–orbit coupling, which is left out, narrows the least direct gap by 0.07 eV, and may move the onsets by as much."]}, "run_times": {"this_property": ["HSE06 single point with band energies (7 atoms, 147 k-points, bands at 3 k-points): 19 s on 16 vCPUs (AMD EPYC).", "r²SCAN single point with independent-particle optics, 2 runs (7 atoms, 147 k-points): 10 s (1 k-point for the optics, 40 empty bands) and 2.4 min (58 empty bands, k·p interpolation between the k-points) on 4 vCPUs (Intel Xeon).", "Together these used 15 vCPU-minutes."]}}